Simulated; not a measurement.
{"material": "amorphous Ta₈₀Pb₂₀ oxide", "nominal_atomic_percent": {"O": 68.75, "Pb": 6.25, "Ta": 25.0}, "how_its_cells_were_made": "The learned potential PET-MAD-S 1.6 cooled 6 melts of about 96 atoms (starting temperature 4000 to 4500 K) at 87 to 98 K/ps, with its pressure corrected to DFT's, to 45% of their starting temperature, and then to 300 K in a few ps. VASP, in r²SCAN+rVV10 without spin, then relaxed each glass's atoms and volume at 0 K. Springs kept the hot anions from pairing. So fast a quench leaves more disorder than a real glass has, and the composition may really crystallise or unmix.", "cell": "Number 4 of 6. One cell's values scatter about the glass's.", "atoms_in_the_cell": {"O": 66, "Pb": 6, "Ta": 24}, "structure": {"method": "A learned potential's quench, last relaxed in r²SCAN+rVV10 by our DFT code.", "cubic_cell_side_angstrom": 11.282, "positions_angstrom": {"O": [[3.13, 0.81, 3.04], [8.83, 9.09, 8.18], [7.37, 4.29, 9.7], [4.25, 5.16, 7.23], [2.49, 7.29, 6.54], [1.28, 5.55, 8.3], [5.1, 5.34, 0.62], [9.29, 7.77, 2.94], [2.81, 11.2, 0.25], [2.53, 4.23, 1.33], [6.73, 11.11, 0.61], [10.61, 4.77, 6.81], [7.89, 0.04, 5.15], [0.56, 8.14, 9.17], [10.73, 9.86, 4.11], [0.02, 3.78, 10.73], [9.48, 10.48, 1.62], [6.14, 10.76, 7.35], [1.21, 0.77, 5.23], [7.66, 8.75, 5.88], [5.07, 1.67, 0.29], [3.64, 7.21, 10.38], [6.46, 6.91, 10.33], [3.46, 2.39, 7.42], [9.97, 10.55, 6.53], [10.15, 1.11, 3.53], [10.07, 2.1, 5.89], [3.79, 6.34, 4.36], [1.24, 6.05, 0.06], [10.31, 8.34, 0.33], [6.28, 1.41, 2.78], [8.65, 5.78, 0.71], [1.18, 9.68, 6.8], [6.3, 6.37, 5.38], [7.72, 1.78, 10.4], [9.72, 2.99, 8.68], [3.53, 11.14, 6.49], [9.29, 5.18, 4.42], [8.8, 1.85, 1.48], [7.95, 3.84, 7.04], [4.31, 0.38, 9.32], [2.76, 9.14, 3.55], [3.18, 6.76, 1.79], [1.17, 3.02, 8.51], [1.04, 6.38, 4.46], [5.34, 1.6, 5.55], [8.3, 0.77, 7.96], [4.54, 8.59, 5.7], [5.66, 7.39, 7.77], [4.48, 10.03, 1.56], [0.49, 2.4, 1.86], [6.84, 3.69, 1.13], [10.99, 10.5, 9.09], [10.83, 7.45, 6.8], [10.74, 0.9, 11.04], [7.11, 6.02, 2.8], [3.26, 4.5, 9.8], [0.79, 7.89, 2.3], [0.73, 10.64, 1.92], [1.95, 4.44, 6.18], [5.62, 9.59, 10.18], [10.14, 5.92, 9.56], [10.71, 5.11, 2.14], [3.64, 9.03, 8.42], [6.04, 2.25, 8.1], [7.8, 3.05, 4.52]], "Pb": [[5.42, 4.57, 2.85], [6.52, 8.31, 4.01], [7.94, 6.86, 7.21], [1.29, 0.74, 9.73], [2.88, 2.19, 4.87], [8.98, 10.52, 10.44]], "Ta": [[9.0, 5.96, 2.68], [0.65, 4.1, 1.15], [10.88, 9.22, 7.74], [3.07, 9.33, 6.73], [7.83, 2.49, 8.67], [11.19, 7.12, 10.52], [5.09, 7.98, 9.48], [6.93, 1.71, 0.9], [7.94, 10.37, 6.92], [10.65, 9.15, 2.4], [0.9, 6.15, 6.34], [2.35, 7.32, 3.31], [2.72, 10.62, 2.15], [4.81, 11.09, 11.23], [4.79, 0.91, 7.63], [10.43, 0.96, 1.6], [2.77, 4.09, 7.91], [7.03, 5.25, 11.19], [11.04, 4.26, 8.83], [6.85, 1.47, 4.52], [4.61, 6.63, 6.09], [10.75, 0.37, 5.09], [3.29, 5.58, 0.08], [9.24, 3.75, 5.76]]}}, "density": {"method": "The volume that VASP's r²SCAN+rVV10 gave after the learned potential's quench.", "known_error": "It was 4% from the measured density (root mean square) in 45 oxide glasses and dense films.", "g_per_cm3": 7.68}, "thermal_conductivity": {"method": "Calculated by the harmonic theory of Allen and Feldman, in r²SCAN+rVV10 without spin, by our plane-wave PAW DFT code. That relaxed the cell's atoms again at its volume, to 0.003 eV/Å, and found its force constants by perturbation theory, at 500 eV and Γ. They were interpolated to 4×4×4 wavevectors, with the long-ranged forces of the Born charges. A mode's diffusivity sums its couplings to the others by the heat flux, and we gave that sum's delta function a Gaussian's standard deviation of 1.1 meV, which is four spacings of the lower half of the modes. The modes have Bose–Einstein statistics, and the structure is frozen at every temperature. Anharmonicity, the long free paths of sound waves, any electrons' heat and a film's interfaces are left out.", "known_error": "It usually reads low, and it failed its check on films. For about 55 bulk oxide glasses at room temperature, it gave a median 0.8 of the measured value, and 0.65 to 1.1 for eight in ten. About a quarter of those were measured as diffusivities, which we multiplied by our own heat capacities. For 19 oxide and nitride films the median was 0.8 too, but that range was 0.5 to 1.6, and it predicted the changes between one laboratory's films no better than assuming none. In–Zn and In–Ga–Zn oxides read 0.45 to 0.75, and no oxide of Hf or Zr could be checked. Other temperatures are nearly unchecked, and the cold values can be much lower still, as Si₃N₄'s was at 100 K.", "cautions": ["Some of these results are doubtful; see the notes after them."], "at_300_k_w_per_m_k": 0.59, "along_x_y_and_z_at_300_k_w_per_m_k": [0.593, 0.57, 0.607], "by_temperature_w_per_m_k": {"100 K": 0.32, "150 K": 0.424, "200 K": 0.497, "250 K": 0.551, "300 K": 0.59, "400 K": 0.642, "500 K": 0.671, "600 K": 0.69}, "notes_on_the_results": {"cautions": ["In this cell, some interpolated modes away from Γ are imaginary, and are left out."]}}, "dielectric_response": {"method": "Perturbation theory in r²SCAN+rVV10 by our DFT code, on a shifted 2×2×2 mesh, with the ions' part from the harmonic modes at Γ. One soft mode can dominate that part in a cell.", "known_error": "These weren't themselves checked against measurements. In 356 oxide cells both constants were a median 2% above those of a method in VASP, whose static constant erred by about 25% against measured oxides. That one was 1.6 to 1.8 times too high for five of nine films with much La or Zr, and only 0.4 to 0.6 of the four highest measured constants, those of Nb₂O₅, SrTa₂O₆, LaLuO₃ and a bismuth borate.", "electronic_dielectric_constant": 4.31, "static_dielectric_constant": 23.4, "mean_born_charges_e": {"O": -2.54, "Pb": 3.23, "Ta": 6.17}}, "run_times": ["r²SCAN+rVV10 relaxation, perturbation theory with a field and Allen–Feldman sums in our DFT code (96 atoms): 585 s on 16 vCPUs (AMD EPYC)."]}